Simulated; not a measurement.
{"formula": "Nb2PtAu", "space_group": "Cmmm", "property": "optical response and colour of a metal", "method": {"name": "r²SCAN", "program": "dft", "known_error": "In our tests on 21 metals, its reflectance near 633 nm missed the measured one by 4 percentage points in the median, but by 19 to 28 in copper, TiN and AuAl₂, and in an earlier test by 38 in VN."}, "notes": ["The spectrum is that of independent particles, without local fields or spin–orbit coupling. The free electrons' damping isn't calculated, but taken as 0.1 eV. The transitions between bands are smeared by 0.1 eV, and their lifetimes, which would smooth peaks and dips, are left out.", "A reflectance is a flat surface's at normal incidence, and the colour is that of its mirror reflection in daylight. They and ε are means over polarisations. The film is free-standing and has that mean ε, and the sunlight is AM1.5G. The sphere is far smaller than the wavelength, and a value for a range is a mean over photon energy.", "r²SCAN puts the filled d bands of Au too high, so any transitions from them begin too low, in a true metal by some tenths of an eV.", "The lowest plasmon is taken as the first energy at which ε₁ rises through zero with an ε₂ under 2, or under 5 if that zero is sharp. The strongest peak of energy loss can lie far higher. Over 8 eV ε₁ often grazes zero, so the plasmon can be many eV wide, and another zero could have counted. Its energy hasn't been tested against measurement."], "structure": {"cell": {"a": 5.648, "b": 8.357, "c": 2.832}, "sites": [["Nb", "4e", 0.25, 0.25, 0], ["Pt", "2c", 0.5, 0, 0.5], ["Au", "2d", 0, 0, 0.5]], "relaxed_in": "r²SCAN", "starting_structure": "a calculated one from the Alexandria database"}, "values": {"unscreened_plasma_energy_of_free_electrons_eV": 6.0, "least_unscreened_plasma_energy_over_polarisations_eV": 5.46, "polarisation_of_plasmon_and_onset": "along a", "lowest_plasmon_eV": 13.39, "interband_onset_eV": null, "reflectance_percent": {"450 nm": 51, "550 nm": 58, "633 nm": 65, "650 nm": 65}, "permittivity_at_633_nm": {"ε1": -11, "ε2": 24}, "interband_ε2": {"0.5 eV": 59, "0.75 eV": 42, "1 eV": 44, "1.25 eV": 40, "1.5 eV": 33, "2 eV": 22, "3 eV": 16, "5 eV": 9.9}, "plasmonic_quality_−ε1/ε2_at_633_nm": 0.44, "colour_CIELAB": {"L*": 81, "a*": 2, "b*": 7, "C*": 8}, "sunlight_absorbed_by_an_opaque_piece_percent": 35, "daylight_through_a_10_nm_film_percent": 22, "width_of_hyperbolic_range_eV": 0.0, "absorption_of_a_small_sphere_in_water_um2_per_um3": {"400 to 700 nm": 15, "700 to 1350 nm": 3.9}, "mean_interband_ε2_from_800_to_2500_nm": 42}, "ground_state": {"method": "r²SCAN", "program": "dft", "energy_above_hull_meV_per_atom": 36, "magnetic_order": "none"}, "notes_on_the_results": {"notes": ["The free electrons' plasma energy is 6.00 eV (6.3 along a, 5.5 along b and 6.2 along c). The plasmon is given for light polarised along a, where the crystal conducts best. With the transitions between bands, the lowest plasmon lies at 13.39 eV, where that polarisation's ε₁ rises through zero and ε₂, with the free electrons' part, is 1.6.", "For light polarised along a, the ε₂ of the transitions between bands is already over 1 at 0.3 eV, the lowest energy that is looked at, so no onset is given. A clear window, in which it stays under 1 just above the plasmon, is looked for only where the plasmon lies under 5 eV.", "At 633 nm, by axis, ε is −14 + 26i along a, −4.5 + 15i along b and −14 + 31i along c. Depending on the polarisation, it reflects 69% along a, 56% along b and 69% along c, a contrast of 13 points.", "The absorption of a small sphere of it in water has no strong, clear peak between 0.5 and 5 eV, but rises to 50 μm² per μm³ by 5 eV. The sphere's plasmon needs ε₁ near −3.5 and a small ε₂.", "From 2.29 eV to 5.68 eV, ε₁ is negative for one polarisation and positive for another, and that is the widest of several such stretches. But to count as hyperbolic it has to be larger in size than ε₂ in both, and no such range is 0.05 eV wide. Within that stretch it comes nearest at 4.21 eV, where ε is −3.3 + 14i along a, 3.6 + 9.9i along b and −4.4 + 12i along c."]}, "run_times": {"this_property": ["r²SCAN single point with independent-particle optics (4 atoms, 864 k-points, 432-point k-mesh for the optics, 70 bands, k·p interpolation between the k-points): 53 s on 4 vCPUs (AMD EPYC)."]}}